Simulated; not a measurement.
{"formula": "ZrCoZnAl", "space_group": "F-43m", "property": "orbital make-up of the electronic states", "method": {"name": "r²SCAN, with Löwdin's projections of the states", "program": "our DFT code", "known_error": "In our tests on 61 crystals, our DFT code and VASP agreed within 0.05 eV on a centre and 1 point on a share nine times in ten, but another choice of orbitals often changes a share by 10 to 60% of itself, and typically moves a centre by 0.1 eV, or by 0.3 for an early metal's d and 0.7 for a metal's p."}, "notes": ["Our DFT code projects the states on free atoms' orbitals, made orthogonal by Löwdin's method, and our own script averages over energy, so counts and shares are approximate.", "A shell's centre is the mean energy of the middle 80% of its filled states, over all its element's atoms, and its marks are the means around their 10% and 90% points. Its count includes its share of the bonds, so a formally empty shell has one too.", "In our tests against measurement (in arXiv:1505.05245 and arXiv:2007.11150), r²SCAN put the d states of Zn and Cd 1.6 to 3.2 eV too high.", "Energies are from the Fermi level, and states are counted down to −12 eV, or −17 for Zr 4d, Zn 3d and Al 3p. A shell may have gaps between its marks, so its centre is a mean and needn't be a level. Weight in a distant band can pull a mark far out, and the centre too.", "Densities of states are of both spins, and are converged to about 5%, except beside narrow peaks and in dips. Those at the Fermi level are averaged over about 0.1 eV, so beside a steep edge they take in its tail.", "The rest of the states lies in shells that aren't named, such as most elements' outer s, or in no orbital, as between the atoms. Most metals' empty p shells aren't projected on, so their neighbours' counts and shares take in part of that weight.", "The remaining notes are on the crystal's structure and ground state.", "r²SCAN puts the magnetic metals Cr, Fe and Co too low in energy beside many of their compounds, so one that has been made can seem unstable, most of all where that element is among its competing phases.", "r²SCAN can give a metal moments that are too large, or that the real one lacks, and can choose the wrong order."], "caution": "The crystal's structure or ground state is in some doubt; see the notes after the results.", "values": {"filled_shells": {"Zr 4d": {"electrons_per_atom": 3.6, "centre_eV": -2.65, "lower_mark_eV": -6.1, "upper_mark_eV": -0.7}, "Co 3d": {"electrons_per_atom": 7.9, "centre_eV": -2.14, "lower_mark_eV": -3.5, "upper_mark_eV": -1.0}, "Zn 3d": {"electrons_per_atom": 9.9, "centre_eV": -8.09, "lower_mark_eV": -8.3, "upper_mark_eV": -7.9}, "Al 3p": {"electrons_per_atom": 2.8, "centre_eV": -3.49, "lower_mark_eV": -6.9, "upper_mark_eV": -1.2}}, "states_at_the_fermi_level_per_eV_per_atom": 0.19, "mean_states_per_eV_per_atom_in_ranges_from_the_fermi_level": {"−1.5 to 0 eV": 0.6, "−0.3 to 0 eV": 0.27, "0 to 0.3 eV": 0.22, "0 to 1.5 eV": 0.42}, "shares_at_the_fermi_level_percent": {"Co 3d": 53, "Zr 4d": 22, "Al 3p": 10, "Zn 3d": 1, "the rest": 14}, "states_at_the_fermi_level_per_eV_per_atom_of_its_element": {"Zr 4d": 0.17, "Co 3d": 0.4, "Zn 3d": 0.007, "Al 3p": 0.078}}, "structure": {"cell": {"a": 6.209}, "sites": [["Zr", "4a", 0, 0, 0], ["Co", "4c", 0.25, 0.25, 0.25], ["Zn", "4d", 0.75, 0.75, 0.75], ["Al", "4b", 0.5, 0.5, 0.5]], "relaxed_in": "r²SCAN", "starting_structure": "a calculated one from the Open Quantum Materials Database"}, "ground_state": {"method": "r²SCAN", "program": "our DFT code", "energy_above_hull_meV_per_atom": 109, "magnetic_order": "antiferromagnetic"}, "notes_on_the_results": {"notes": ["Within 1.5 eV of the Fermi level the density of states, per eV and atom and averaged over about 0.1 eV, is highest (1.38) at the lower end of that range. Within 1.5 eV of the Fermi level it is lowest (0.17) at +0.10 eV.", "The remaining notes are on the crystal's structure and ground state.", "In its magnetic order, a distortion strains the crystal by up to 0.3% and shifts atoms by up to 0.01 Å, which is averaged out in the structure that is given."]}, "run_times": {"this_property": ["Our DFT code, r²SCAN single point with density of states (8 atoms, 10×10×10 k-mesh, 18×18×18 k-mesh for the density of states, spin-polarised): 69 s on 16 vCPUs (Intel Xeon)."]}}